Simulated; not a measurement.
{"series": "Core levels after adsorption of the hydrides of C, N, O and F on bare Rh(111)", "what_changes": "the element", "about": "These values are gathered from the members' own records, and the series may have further members that aren't given here. A pair of members is compared in the methods that have both. The methods disagree on it if two put it in opposite orders, each by more than any stated margin, and it's otherwise too close to tell if one is within that margin. Signs are counted likewise. A percentage is null where the mean size is within the margin. Agreement between methods doesn't show that they're right.", "quantities": [{"quantity": "shift of the named atom's line from the free molecule's, in eV", "methods_and_checks": ["Plane-wave PAW DFT in VASP 6.6.1, as the difference of total energies with and without a core hole, corrected on a surface for the hole's periodic images. Each functional takes the same structure, which r²SCAN+rVV10 in our DFT code relaxed, mostly from a learned potential's proposal. Each element's binding energies are tied to one measured line, so the functionals' agreement on their size shows little, and it's their changes between members that test them. The runs have a frozen core, and on our test molecules r²SCAN's 2p shifts of Al, Si, P and S were on average 6 to 7% larger than all-electron PySCF's, by up to 0.6 eV, and some metals' were off by as large a share or more. A small shift whose initial- and final-state parts nearly cancel can be off by a larger one. A member with unlike atoms of an element gives the sort that its note names. Unless the quantity names an element, that atom can be of another element from one member to the next, as the one that binds comes first. Outside metals each face has its own zero, its vacuum level, so a change of binding energy between faces includes that of their potentials, and spectra wouldn't show it as it stands. Members can differ in their site and coverage, and their own records have the known errors."], "members": [{"member": "NH3", "note": "1s of N in NH3, bonded to 3 H, and to Rh of the surface; counted from free NH3's N bonded to 3 H", "r²SCAN": -0.35, "RPBE": -0.54, "PBEsol": -0.31}, {"member": "H2O", "note": "1s of O in H2O, bonded to 2 H, and to Rh of the surface; counted from free H2O's O bonded to 2 H", "r²SCAN": -1.61, "RPBE": -1.86, "PBEsol": -1.61}], "agreement": {"margin": 0.1, "all methods": {"on_each_member's_sign": {"agree": 2, "disagree": 0}, "on_each_pair's_order": {"agree": 1, "disagree": 0}}, "RPBE against r²SCAN": {"on_each_member's_sign": {"agree": 2, "disagree": 0}, "on_each_pair's_order": {"agree": 1, "disagree": 0}, "mean_difference": -0.22, "mean_absolute_difference_as_percent_of_the_mean_size": 22.4, "mean_absolute_difference_in_changes_between_members_as_percent_of_their_mean_size": 4.8}, "PBEsol against r²SCAN": {"on_each_member's_sign": {"agree": 2, "disagree": 0}, "on_each_pair's_order": {"agree": 1, "disagree": 0}, "mean_difference": 0.02, "mean_absolute_difference_as_percent_of_the_mean_size": 2.0, "mean_absolute_difference_in_changes_between_members_as_percent_of_their_mean_size": 3.2}}}, {"quantity": "shift from the substrate's own line, of a surface atom that the species has changed, in eV", "methods_and_checks": ["Plane-wave PAW DFT in VASP 6.6.1, as the difference of total energies with and without a core hole, corrected on a surface for the hole's periodic images. Each functional takes the same structure, which r²SCAN+rVV10 in our DFT code relaxed, mostly from a learned potential's proposal. Each element's binding energies are tied to one measured line, so the functionals' agreement on their size shows little, and it's their changes between members that test them. The runs have a frozen core, and on our test molecules r²SCAN's 2p shifts of Al, Si, P and S were on average 6 to 7% larger than all-electron PySCF's, by up to 0.6 eV, and some metals' were off by as large a share or more. A small shift whose initial- and final-state parts nearly cancel can be off by a larger one. A member with unlike atoms of an element gives the sort that its note names. Unless the quantity names an element, that atom can be of another element from one member to the next, as the one that binds comes first. Outside metals each face has its own zero, its vacuum level, so a change of binding energy between faces includes that of their potentials, and spectra wouldn't show it as it stands. Members can differ in their site and coverage, and their own records have the known errors."], "members": [{"member": "NH3", "note": "3d5/2 of surface Rh bonded to 9 Rh, and to N of the species", "r²SCAN": -0.04, "RPBE": -0.08, "PBEsol": -0.08}, {"member": "H2O", "note": "3d5/2 of surface Rh bonded to 9 Rh, and to O of the species", "r²SCAN": -0.2, "RPBE": -0.24, "PBEsol": -0.22}], "agreement": {"margin": 0.1, "all methods": {"on_each_member's_sign": {"agree": 1, "disagree": 0, "too_close_to_tell": 1}, "on_each_pair's_order": {"agree": 1, "disagree": 0}}, "RPBE against r²SCAN": {"on_each_member's_sign": {"agree": 1, "disagree": 0, "too_close_to_tell": 1}, "on_each_pair's_order": {"agree": 1, "disagree": 0}, "mean_difference": -0.04, "mean_absolute_difference_as_percent_of_the_mean_size": 33.3, "mean_absolute_difference_in_changes_between_members_as_percent_of_their_mean_size": 0.0}, "PBEsol against r²SCAN": {"on_each_member's_sign": {"agree": 1, "disagree": 0, "too_close_to_tell": 1}, "on_each_pair's_order": {"agree": 1, "disagree": 0}, "mean_difference": -0.03, "mean_absolute_difference_as_percent_of_the_mean_size": 25.0, "mean_absolute_difference_in_changes_between_members_as_percent_of_their_mean_size": 12.5}}}]}